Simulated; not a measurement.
{"series": "Exchange of Br in MBr4 with H2O, in the gas", "what_changes": "the central atom, M", "about": "These values are gathered from the members' own records, and the series may have further members that aren't given here. A pair of members is compared in the methods that have both. The methods disagree on it if two put it in opposite orders, each by more than any stated margin, and it's otherwise too close to tell if one is within that margin. Signs are counted likewise. A percentage is null where the mean size is within the margin. Agreement between methods doesn't show that they're right.", "quantities": [{"quantity": "the reaction's enthalpy at 298 K, in kJ/mol", "methods_and_checks": ["Single points, in Gaussian bases, on PBE0-D3(BJ) structures, with shared vibrational and spin–orbit terms. CCSD(T) is in a triple-zeta basis, with MP2's correction to quadruple zeta. A member may never have been made. The check that follows covers only the members that are marked as within it. On 30 measured exchange enthalpies (nearly all the mean, per ligand, of replacing all of a centre's halides, methyls or hydrides with HF or water), ωB97M-V is off by a mean of 5 kJ/mol (11%), and passes the marks that were set beforehand."], "members": [{"member": "TiBr4", "ωB97M-V": 4.3, "PBE0-D3(BJ)": 16.4, "r²SCAN-D4": 13.4, "ωB97M(2)": 22.7, "CCSD(T)": 16.5}, {"member": "ZrBr4", "ωB97M-V": 6.9, "PBE0-D3(BJ)": 19.1, "r²SCAN-D4": 15.9, "ωB97M(2)": 15.1, "CCSD(T)": 15.9}, {"member": "HfBr4", "ωB97M-V": 5.6, "PBE0-D3(BJ)": 15.7, "r²SCAN-D4": 9.9, "ωB97M(2)": 13.6, "CCSD(T)": 7.2}, {"member": "VBr4", "ωB97M-V": 5.0, "PBE0-D3(BJ)": 16.9, "r²SCAN-D4": 14.2, "ωB97M(2)": 27.1, "CCSD(T)": 15.7}, {"member": "SiBr4", "note": "It's within the check.", "ωB97M-V": -23.7, "PBE0-D3(BJ)": -14.4, "r²SCAN-D4": -24.2, "ωB97M(2)": -21.4, "CCSD(T)": -23.9}, {"member": "GeBr4", "ωB97M-V": 35.1, "PBE0-D3(BJ)": 42.4, "r²SCAN-D4": 33.4, "ωB97M(2)": 35.3, "CCSD(T)": 35.2}, {"member": "SnBr4", "ωB97M-V": 70.9, "PBE0-D3(BJ)": 77.9, "r²SCAN-D4": 68.5, "ωB97M(2)": 71.2, "CCSD(T)": 71.1}], "agreement": {"margin": 4.0, "all methods": {"on_each_member's_sign": {"agree": 7, "disagree": 0}, "on_each_pair's_order": {"agree": 15, "disagree": 0, "too_close_to_tell": 6}}, "PBE0-D3(BJ) against ωB97M-V": {"on_each_member's_sign": {"agree": 7, "disagree": 0}, "on_each_pair's_order": {"agree": 15, "disagree": 0, "too_close_to_tell": 6}, "mean_difference": 9.99, "mean_absolute_difference_as_percent_of_the_mean_size": 46.1, "mean_absolute_difference_in_changes_between_members_as_percent_of_their_mean_size": 8.0}, "r²SCAN-D4 against ωB97M-V": {"on_each_member's_sign": {"agree": 7, "disagree": 0}, "on_each_pair's_order": {"agree": 15, "disagree": 0, "too_close_to_tell": 6}, "mean_difference": 3.86, "mean_absolute_difference_as_percent_of_the_mean_size": 23.9, "mean_absolute_difference_in_changes_between_members_as_percent_of_their_mean_size": 19.0}, "ωB97M(2) against ωB97M-V": {"on_each_member's_sign": {"agree": 7, "disagree": 0}, "on_each_pair's_order": {"agree": 15, "disagree": 0, "too_close_to_tell": 6}, "mean_difference": 8.5, "mean_absolute_difference_as_percent_of_the_mean_size": 39.3, "mean_absolute_difference_in_changes_between_members_as_percent_of_their_mean_size": 31.0}, "CCSD(T) against ωB97M-V": {"on_each_member's_sign": {"agree": 7, "disagree": 0}, "on_each_pair's_order": {"agree": 15, "disagree": 0, "too_close_to_tell": 6}, "mean_difference": 4.8, "mean_absolute_difference_as_percent_of_the_mean_size": 22.4, "mean_absolute_difference_in_changes_between_members_as_percent_of_their_mean_size": 19.3}}}, {"quantity": "the saddle point's enthalpy over the separate reactants at 298 K, in kJ/mol", "methods_and_checks": ["Single points, in Gaussian bases, on PBE0-D3(BJ) structures, with shared vibrational and spin–orbit terms. CCSD(T) is in a triple-zeta basis, with MP2's correction to quadruple zeta. A member may never have been made. The check that follows covers only the members that are marked as within it. A check on 9 measured activation energies (of β-hydride elimination from alkyls of B, Al and Ga, and of the decay of SiH4, Si2H6 and GeH4) missed its marks, as only 5 gave a saddle in PBE0. With ωB97M-V added for such saddles, 9 of the same cases give one, and ωB97M-V is off by a mean of 10 kJ/mol (6.3%), and most on Si2H6, whose saddle lies under its products. Its changes between like molecules are 83% off, and too few are clear for a verdict. Any complex of the two reactants isn't calculated here. Where a Lewis acid meets a base such as NH3 or H2O, the barrier from their complex can be higher by 100 kJ/mol or more."], "members": [{"member": "TiBr4", "ωB97M-V": 43.3, "PBE0-D3(BJ)": 39.3, "r²SCAN-D4": 33.8, "ωB97M(2)": 55.7, "CCSD(T)": 49.1}, {"member": "ZrBr4", "ωB97M-V": 17.9, "PBE0-D3(BJ)": 19.0, "r²SCAN-D4": 13.6, "ωB97M(2)": 24.2, "CCSD(T)": 23.6}, {"member": "HfBr4", "ωB97M-V": 16.5, "PBE0-D3(BJ)": 16.7, "r²SCAN-D4": 10.3, "ωB97M(2)": 22.7, "CCSD(T)": 18.9}, {"member": "VBr4", "ωB97M-V": 42.5, "PBE0-D3(BJ)": 38.0, "r²SCAN-D4": 32.8, "ωB97M(2)": 58.7, "CCSD(T)": 47.5}, {"member": "SiBr4", "ωB97M-V": 77.8, "PBE0-D3(BJ)": 73.7, "r²SCAN-D4": 68.9, "ωB97M(2)": 83.8, "CCSD(T)": 85.8}, {"member": "GeBr4", "ωB97M-V": 95.3, "PBE0-D3(BJ)": 90.4, "r²SCAN-D4": 83.1, "ωB97M(2)": 99.4, "CCSD(T)": 103.0}, {"member": "SnBr4", "ωB97M-V": 76.7, "PBE0-D3(BJ)": 72.3, "r²SCAN-D4": 61.5, "ωB97M(2)": 79.2, "CCSD(T)": 80.3}], "agreement": {"margin": 4.0, "all methods": {"on_each_member's_sign": {"agree": 7, "disagree": 0}, "on_each_pair's_order": {"agree": 18, "disagree": 0, "too_close_to_tell": 3}}, "PBE0-D3(BJ) against ωB97M-V": {"on_each_member's_sign": {"agree": 7, "disagree": 0}, "on_each_pair's_order": {"agree": 18, "disagree": 0, "too_close_to_tell": 3}, "mean_difference": -2.94, "mean_absolute_difference_as_percent_of_the_mean_size": 6.3, "mean_absolute_difference_in_changes_between_members_as_percent_of_their_mean_size": 7.1}, "r²SCAN-D4 against ωB97M-V": {"on_each_member's_sign": {"agree": 7, "disagree": 0}, "on_each_pair's_order": {"agree": 18, "disagree": 0, "too_close_to_tell": 3}, "mean_difference": -9.43, "mean_absolute_difference_as_percent_of_the_mean_size": 17.8, "mean_absolute_difference_in_changes_between_members_as_percent_of_their_mean_size": 11.7}, "ωB97M(2) against ωB97M-V": {"on_each_member's_sign": {"agree": 7, "disagree": 0}, "on_each_pair's_order": {"agree": 18, "disagree": 0, "too_close_to_tell": 3}, "mean_difference": 7.67, "mean_absolute_difference_as_percent_of_the_mean_size": 14.5, "mean_absolute_difference_in_changes_between_members_as_percent_of_their_mean_size": 14.9}, "CCSD(T) against ωB97M-V": {"on_each_member's_sign": {"agree": 7, "disagree": 0}, "on_each_pair's_order": {"agree": 18, "disagree": 0, "too_close_to_tell": 3}, "mean_difference": 5.46, "mean_absolute_difference_as_percent_of_the_mean_size": 10.3, "mean_absolute_difference_in_changes_between_members_as_percent_of_their_mean_size": 6.6}}}]}